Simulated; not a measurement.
{"formula": "Zr6AgO", "space_group": "P-1", "property": "plasma frequency and Fermi velocity", "method": {"name": "r²SCAN", "program": "The DFT code and BoltzTraP2 26.3.1", "known_error": "In our tests on 28 metals, its plasma frequencies missed the measured ones by 13% in the median and were mostly too high, most of all in the magnets Fe and FeSn, at 1.7 and 2.6 times the measured."}, "notes": ["BoltzTraP2 interpolated the bands from 5188 irreducible k-points. The sums over the Fermi surface are at 300 K, without spin–orbit coupling. The plasma frequency is Drude's, unscreened. All electrons are taken to have one mean free path λ, which isn't calculated. Correlations that make electrons heavier are left out."], "values": {"plasma_frequency_eV": 2.46, "rms_fermi_velocity_1e5_m_per_s": 2.35, "resistivity_times_mean_free_path_1e-16_ohm_m2": 20.8, "lowest_plasma_frequency_eV": 2.04, "highest_plasma_frequency_eV": 2.85, "resistivity_times_mean_free_path_along_best_axis_1e-16_ohm_m2": 15.9, "resistivity_times_mean_free_path_along_worst_axis_1e-16_ohm_m2": 28.6}, "structure": {"cell": {"a": 5.105, "b": 5.803, "c": 5.933, "alpha": 98.6, "beta": 112.98, "gamma": 89.57}, "sites": [["Zr", "2i", 0.0939, 0.6228, 0.2534], ["Zr", "2i", 0.2757, 0.1719, 0.5264], ["Zr", "2i", 0.4328, 0.7067, 0.8468], ["Ag", "1a", 0, 0, 0], ["O", "1h", 0.5, 0.5, 0.5]], "relaxed_in": "r²SCAN", "starting_structure": "a calculated one from the Alexandria database"}, "ground_state": {"method": "r²SCAN", "program": "dft", "energy_above_hull_meV_per_atom": 109, "magnetic_order": "none"}, "notes_on_the_results": {"notes": ["The plasma frequency is 2.85 eV at 22° from a, 2.41 at 14° from the normal to the ab plane and 2.04 at 21° from [1−10], with a root mean square of 2.46. On their own k-mesh, these sums have 0.83 states per eV and atom at the Fermi level.", "The resistivity times λ is 15.9 × 10⁻¹⁶ Ω m² at 21° from a, 21.6 at 16° from the normal to the ab plane and 28.6 at 22° from [1−11], with a harmonic mean of 20.8."]}, "run_times": {"this_property": ["r²SCAN single point with band energies, 9 runs (8 atoms, 324 k-points): from 15 s (bands at 320 k-points) to 56 s (bands at 1,729 k-points) on 16 vCPUs (Intel Xeon), summing to 4.8 min.", "BoltzTraP2, band interpolation and Boltzmann transport, 3 runs (8 atoms, 7 bands): from 3 s (253 irreducible k-points) to 15 s (1,951 irreducible k-points) on 4 vCPUs (AMD EPYC), summing to 22 s.", "BoltzTraP2, band interpolation and Boltzmann transport (8 atoms, 7 bands, 5,188 irreducible k-points): 53 s on 32 vCPUs (Intel Xeon).", "Together these used 1.8 vCPU-hours."]}}